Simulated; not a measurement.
{"formula": "Ba3(BO3)P", "space_group": "P6_3/mmc", "property": "effective masses", "method": {"name": "r²SCAN without spin–orbit coupling or phonons, as the bare bands' conductivity masses, averaged over each edge's carriers at 300 K", "program": "The DFT code and BoltzTraP2 26.3.1", "known_error": "In our tests against HSE06 with spin–orbit coupling, r²SCAN's mean masses were 8% off for the electrons of 12 semiconductors and 13% off for the holes of nine, which were mostly too light."}, "notes": ["A carrier's mass is the harmonic mean over directions.", "The distance to the next band is the least at one k-point, among the states within 0.1 eV of the edge.", "The remaining notes are on the crystal's structure and ground state.", "The gap in r²SCAN is typically 20 to 30% too narrow, by our tests."], "values": {"electron_mass_mₑ": 1.0, "electron_masses_by_direction_mₑ": {"in the ab plane": 1.6, "along c": 0.6}, "electron_density_of_states_mass_mₑ": 1.8, "effective_density_of_conduction_states_at_300_K_per_cm3": 5.9e+19, "conduction_bottom_at": "Γ", "distance_to_the_next_conduction_band_eV": 0.0, "hole_mass_mₑ": 0.8, "hole_masses_by_direction_mₑ": {"in the ab plane": 4.7, "along c": 0.3}, "hole_density_of_states_mass_mₑ": 4.1, "effective_density_of_valence_states_at_300_K_per_cm3": 2.1e+20, "valence_top_at": "K", "distance_to_the_next_valence_band_eV": 0.32}, "structure": {"cell": {"a": 5.515, "c": 13.621}, "sites": [["Ba", "2b", 0, 0, 0.25], ["Ba", "4f", "1/3", "2/3", 0.599], ["B", "2c", "1/3", "2/3", 0.25], ["P", "2a", 0, 0, 0], ["O", "6h", 0.4786, 0.9572, 0.25]], "relaxed_in": "r²SCAN", "starting_structure": "a measured one from the Crystallography Open Database"}, "ground_state": {"method": "r²SCAN", "program": "dft", "energy_above_hull_meV_per_atom": 0, "magnetic_order": "none"}, "notes_on_the_results": {"notes": ["Two bands meet at the conduction bottom."]}, "run_times": {"this_property": ["r²SCAN single point with band energies, 3 runs (16 atoms, 32 k-points): from 10 s (bands at 20 k-points) to 54 s (bands at 320 k-points) on 4 vCPUs, summing to 95 s.", "r²SCAN single point with band energies, 2 runs (16 atoms, 32 k-points): 4 s (bands at 246 k-points) and 4 s (bands at 320 k-points) on one H100 GPU.", "r²SCAN single point with band energies (16 atoms, 32 k-points, bands at 245 k-points): 14 s on 16 vCPUs (AMD EPYC).", "BoltzTraP2, band interpolation and Boltzmann transport (16 atoms, 8 bands, 610 irreducible k-points): 14 s on 4 vCPUs (Intel Xeon).", "Together these used 11 vCPU-minutes and 8 s of an H100."]}}